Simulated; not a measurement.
{"step": "CH3CCH2* → CH2CCH2* + H*", "face": "tetragonal WSi₂(112)", "about": "Part of a network of reactions for the thermal atomic layer deposition of WSi2 on itself. The slab was cut from the crystal at rev-vdW-DF2's lattice (a = 3.226, c = 7.858 Å), and is 8.4 Å thick, with its lowest 57% of atoms held and Si outermost. In rev-vdW-DF2 it had the lowest surface energy of 19 endings of 9 low-index faces that aren't polar, each in its smallest cell, at chemical potentials midway between those of the film's equilibria with its two neighbouring solids. In rev-vdW-DF2's tests of this slab with Cl, CO and an adatom, a finer k-mesh than the energies' moved an energy of adsorption by up to 0.005 eV (0.3%), a wider cell (where the site was the same) by 0.04 eV (2.4%), and more held layers by 0.09 eV (5.5%), where the percentages are of those energies' mean size. Its outer atoms shift off their symmetric places, in patterns that lie within 0.02 eV a cell of one another. The film is taken to be this form of the crystal, though it may grow in another, or be amorphous.", "method": "Plane-wave PAW DFT in our DFT code. rev-vdW-DF2 made the structures and vibrations, from starts that learned potentials proposed, and r²SCAN+rVV10, optB88-vdW and RPBE are single points on those structures. optB88-vdW is close kin to rev-vdW-DF2, so their agreement shows little, and RPBE has no dispersion, so it binds large fragments too weakly. A star marks what is adsorbed. Each fragment is alone in its cell on a clean face, where a film that grows is crowded and rough. Energies are electronic, with no zero-point energy unless they say so. The slab is W24Si60, with its lowest 48 atoms held, in a cell of 1.24 nm² by 25 Å, with a dipole correction. Its k-mesh is 2×2 shifted for structures and 3×3 for energies, which are extrapolated from a Gaussian smearing of 0.2 eV. Each energy had a search for lower electronic states. rev-vdW-DF2's also tested for a magnet, and the other methods have spin only where it found one. Wavenumbers are with the slab held still, so by the reduced mass the stretch of a bond to one of its atoms is too low, by up to about half where that atom is much the lighter. Reactants and products are each at their lowest found, and apart, from runs that aren't among those timed here. Atoms count as bonded within 1.22 times the sum of their covalent radii plus 0.1 Å, and hollows of different stacking aren't told apart.", "search": "The learned potential PET-MAD began 18 scans and 40 guesses with the bonds half made, and refined the lowest, which it also tried at 24 other places. Another learned potential climbed from 32 copies of the lowest tops. DFT tried 2 of the lowest paths, and a lower one may exist. Moves between sites and conformers are taken to be faster than the step. One calculator jumped between all these structures, which is the likely cause of any warning on its trajectory's energy.", "known_errors": ["Against 15 barriers of small molecules on Ru, Rh, Ir and NiAl, derived from measurements (three are those of functionals that match molecular beams, one of them RPBE), the mean absolute error was 0.41 eV (46% of the mean size) in rev-vdW-DF2, 0.50 (55%) in r²SCAN+rVV10, 0.35 (39%) in optB88-vdW and 0.16 (18%) in RPBE. On average rev-vdW-DF2 put the 7 from the gas 0.56 eV (77%) too low, the 5 splittings on the surface 0.29 eV (31%) too low and the 3 recombinations 0.28 eV (22%) too high. In rev-vdW-DF2, 29 differences between them of over 0.2 eV (0.87 on average) were 58% off, and 86% had the right sign. So rev-vdW-DF2 missed our pass mark (0.2 eV and 25%, with differences under 50% off and 85% right in sign). RPBE met it. Trends between faces are barely tested. No measured case had a halogen, a precursor or a large ligand, or was on Mo or a silicide.", "A random 162 steps were searched again on PET-MAD alone, about three times as hard and from another seed. In rev-vdW-DF2 its top was over 0.1 eV lower (about 14% of a typical barrier) in 24, and that much higher in 11. Only 10 of the lower ones were converged saddles that lead to the products, and those were at most 0.5 eV lower.", "As a test of the program alone, VASP made r²SCAN+rVV10 single points on the same structures for 1099 steps of smaller fragments without spin. Its barriers differed from our DFT code's by a mean 0.004 eV (0.6% of their mean size), and by at most 0.03."], "outcome": "The top is a saddle that was converged on DFT's forces, with a negative curvature along its mode. DFT relaxations from its two sides gave the structures before and after it. Those could stop at 0.05 eV/Å, so either may be a shelf and no true minimum.", "top_above_the_reactants_eV": {"rev-vdW-DF2": 1.14, "r²SCAN+rVV10": 1.19, "optB88-vdW": 1.26, "RPBE": 1.53, "range": "0.39 eV, 30% of their mean size (0.12 eV without RPBE)"}, "reaction_energy_eV": {"rev-vdW-DF2": 0.01, "r²SCAN+rVV10": -0.07, "optB88-vdW": 0.08, "RPBE": 0.2, "range": "0.27 eV, of values near zero (0.15 eV without RPBE)", "signs": "differ"}, "rates": {"about": "By transition-state theory, at kT/h over the highest in free energy of the top and the two sides, with no tunnelling, diffusion or count of equivalent paths. Where two fragments meet, a constant is per site, and is to be multiplied by both coverages. The adsorbate's atoms vibrate harmonically on a rigid slab, with imaginary modes and those under 50 cm⁻¹ raised to that, which understates the entropy of what is loosely bound.", "°C": [200, 300, 400], "forward": {"rev-vdW-DF2_zero_point_change_to_the_top_eV": -0.16, "rev-vdW-DF2_prefactor_over_the_top_at_300_°C_per_s": "1.3e+11", "log10_rate_constant_per_s": {"rev-vdW-DF2": [0.7, 2.5, 3.8], "r²SCAN+rVV10": [0.2, 2.1, 3.4], "optB88-vdW": [-0.6, 1.4, 2.9], "RPBE": [-3.4, -0.9, 0.9], "range": [4.1, 3.4, 2.9], "range_without_RPBE": [1.3, 1.1, 0.9]}}, "backward": {"rev-vdW-DF2_zero_point_change_to_the_top_eV": -0.03, "rev-vdW-DF2_prefactor_over_the_top_at_300_°C_per_s": "5.8e+12", "log10_rate_constant_per_s": {"rev-vdW-DF2": [1.1, 3.1, 4.6], "r²SCAN+rVV10": [-0.3, 2.0, 3.7], "optB88-vdW": [0.5, 2.7, 4.2], "RPBE": [-1.1, 1.4, 3.1], "range": [2.2, 1.7, 1.5], "range_without_RPBE": [1.4, 1.1, 0.9]}}}, "in_rev-vdW-DF2": {"apart": {"CH3CCH2*": "C to 1 Si", "CH2CCH2*": "C to 1 Si (×3)", "H*": "H to 1 Si"}, "along_the_path": {"before": {"eV_against_the_top_on_the_structures_mesh": -0.85, "parting_C5–H8_Å": 1.11, "bonded": "C to 1 Si; C to 1 Si and 1 W"}, "top": {"eV_against_the_top_on_the_structures_mesh": 0.0, "parting_C5–H8_Å": 1.61, "bonded": "C to 1 Si; C to 1 Si and 1 W; H to 1 Si"}, "after": {"eV_against_the_top_on_the_structures_mesh": -0.49, "parting_C5–H8_Å": 2.89, "bonded": "C to 1 Si; C to 1 Si and 1 W; H to 1 Si"}}, "at_the_top": {"bonds_to_the_slab_Å": {"C1–Si(s)": [1.9], "C4–Si(s)": [1.98], "C4–W(s)": [2.34], "H8–Si(s)": [1.65]}, "own_bonds_Å": {"C1–H2": 1.1, "C1–H3": 1.1, "C1–C4": 1.54, "C4–C5": 1.42, "C5–H6": 1.1, "C5–H7": 1.09}, "bader_charge_e": -1.72, "bader_charges_e": {"C1": -0.64, "H2": 0.01, "H3": 0.02, "C4": -0.77, "C5": -0.06, "H6": 0.03, "H7": 0.04, "H8": -0.36}, "work_function_eV": {"clean": 4.63, "with_it": 4.3}, "d_band_centre_of_the_bonded_atoms_when_clean_eV": -0.31, "largest_move_of_a_slab_atom_Å": 0.32, "wavenumbers_cm-1": "1060i 185 221 254 304 380 439 571 621 715 862 900 1025 1044 1070 1121 1210 1372 1387 1431 2907 2957 2979 3060", "structure_Å": "C1 0.00 0.00 1.58; H2 -0.02 0.92 2.19; H3 0.28 -0.85 2.23; C4 -1.32 -0.31 0.86; C5 -2.40 -0.70 1.70; H6 -2.29 -0.60 2.79; H7 -3.44 -0.60 1.36; H8 -2.49 -2.30 1.56; Si(s) 1.14 0.06 0.07; W(s) -0.95 -1.37 -1.19; Si(s) -1.86 1.09 -0.44; Si(s) -2.40 -3.04 0.09"}}, "run_times": ["a search for a fragment's poses with the learned potential PET-MAD (92 atoms): 767 s on 16 vCPUs (Intel Xeon).", "a search for a step's saddles with the learned potential PET-MAD (92 atoms): 518 s on 16 vCPUs (AMD EPYC).", "rev-vdW-DF2 search for a saddle and its ends in our DFT code, with the learned potential PET-MAD choosing the steps (92 atoms): 1,067 s on 16 vCPUs (Intel Xeon).", "rev-vdW-DF2 relaxation of a slab in our DFT code (84 atoms): 26 s on 16 vCPUs (AMD EPYC).", "rev-vdW-DF2 single point on a slab in our DFT code, with a search for lower electronic states, 3 runs (84 to 92 atoms): 16 to 200 s each on 16 vCPUs (AMD EPYC).", "r²SCAN+rVV10 single point on a slab in our DFT code, with a search for lower electronic states, 2 runs (84 to 92 atoms): 82 to 439 s each on 16 vCPUs (AMD EPYC, Intel Xeon).", "optB88-vdW single point on a slab in our DFT code, with a search for lower electronic states, 2 runs (84 to 92 atoms): 29 to 190 s each on 16 vCPUs (AMD EPYC, Intel Xeon).", "RPBE single point on a slab in our DFT code, with a search for lower electronic states, 2 runs (84 to 92 atoms): 19 to 95 s each on 16 vCPUs (AMD EPYC, Intel Xeon).", "searches for saddles and their ends with a learned potential, and not DFT (92 atoms): 12 s on one shared H100.", "rev-vdW-DF2 force constants of an adsorbate by finite differences in our DFT code, 2 runs (92 atoms): 276 to 310 s each on 16 vCPUs (AMD EPYC)."]}